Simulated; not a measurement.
{"material": "amorphous Al₀.₆Er₀.₄O₁.₅ on GaN", "family": "amorphous insulators on GaN and silicon carbide", "design": {"channel": "GaN", "host": "Al", "guest": "Er", "share": 0.4, "nitrogen": 0}, "what": "one cell of amorphous Al₀.₆Er₀.₄O₁.₅", "formula": "Al26Er18O66", "method": "Quenched from the melt with the learned potential PET-MAD, which also gave the vibrations, and relaxed with its cell in r²SCAN (our DFT code). The gap with vibrations is from one snapshot, so its difference from the gap at rest is noisy. A gap is at Γ. It passes over one filled level for every 20 anions, and up to as many empty ones that are spread over fewer than ten atoms. The optical permittivity is from r²SCAN in VASP.", "check_against_measurements": {"summary": "Barriers for holes were compared with 18 photoemission values from three groups, mostly of simple oxides on GaN. A change of insulator within one group's values was 0.63 eV off, against 1.03 eV for predicting no change, but among the metal oxides alone it was hardly better than predicting no change. Barriers for electrons failed the same check (1.6 eV off, no better than no change), and oxynitrides, the interface's own dipole and the other properties are unchecked.", "properties": {"barrier for holes": {"bar": "missed, with an error in a change of 0.63 eV, where 0.5 was allowed and predicting no change gives 1.03", "least_change_taken_as_resolved": "0.65 eV"}}, "failed": {"barrier for electrons": "an error in a change of 1.63 eV, against a bar of 0.50 and 1.60 for predicting no change"}}, "known_limit": "Against 12 measured cases on GaN and SiC, ten of this method's conduction edges were within about 0.8 eV, as often high as low. MgO's was about 3 eV too low, and that of an oxide of Al and Ti 1.5 eV too high. So a change in the barrier for electrons between insulators was no better than predicting none. Where our DFT code holds a lanthanide's 4f shell in the core, it uses pslibrary's PAW files with an added f projector. That projector was set by agreement with VASP, so a repeat in VASP isn't wholly independent.", "caveats": ["The learned potential treated Er as Y. DFT has Er with its 4f shell in the core, so the edges leave out any 4f levels.", "By our own rule, a cell is partly crystallised if its cations' strongest Bragg peak is over half a perfect crystal's. Glassy ones have 0.15 to 0.4 of it, and some lie between.", "The hybrid's gaps of these glasses can miss those of real films by about 2 eV either way. Silica's is 9.9 eV against a measured 8.9 (Afanas'ev and Stesmans, 2000), and MgO's barriers on GaN are 2.3 eV for holes and 0.1 for electrons, against a measured 1.2 and 2.8 (Supardan and colleagues, 2019)."], "quench_ps": 13.8, "partly_crystallised": false, "density_g_cm3": 5.568, "optical_permittivity_zz": 3.093, "gap_ev": {"r2scan": 4.408, "hse06": 5.441, "dielectric_dependent_pbe0": 6.884, "dielectric_dependent_pbe0_with_vibrations": 6.634}, "cations": {"Al": {"anions_around": 4.154, "median_bond_angstrom": 1.774}, "Er": {"anions_around": 6.556, "median_bond_angstrom": 2.276}}, "largest_force_left_ev_angstrom": 0.037, "structure_from_learned_potential": {"lattice_angstrom": [[11.353, 0.0, 0.0], [0.0, 11.353, 0.0], [0.0, 0.0, 11.353]], "sites_fractional": [["O", 0.5083, 0.2773, 0.4731], ["O", 0.5557, 0.4094, 0.1181], ["O", 0.6315, 0.3815, 0.8217], ["Er", 0.948, 0.7048, 0.3912], ["O", 0.8593, 0.7164, 0.2161], ["Al", 0.9579, 0.9721, 0.0384], ["O", 0.5048, 0.8326, 0.3303], ["O", 0.4392, 0.6798, 0.4871], ["O", 0.7097, 0.5542, 0.0398], ["Er", 0.6049, 0.5683, 0.8614], ["O", 0.6431, 0.816, 0.0621], ["Al", 0.9823, 0.7379, 0.1299], ["O", 0.2465, 0.9379, 0.2943], ["O", 0.4806, 0.0557, 0.4398], ["Al", 0.7918, 0.4343, 0.0955], ["O", 0.635, 0.8073, 0.5774], ["Al", 0.4391, 0.6188, 0.6356], ["Al", 0.4538, 0.6847, 0.3361], ["Al", 0.7431, 0.0198, 0.3647], ["Al", 0.1914, 0.5915, 0.3123], ["Al", 0.7058, 0.6859, 0.6371], ["O", 0.6272, 0.1353, 0.9234], ["O", 0.1914, 0.4706, 0.9945], ["Al", 0.6066, 0.1539, 0.4879], ["O", 0.2593, 0.1826, 0.3046], ["O", 0.389, 0.4805, 0.5774], ["O", 0.0005, 0.2735, 0.3233], ["O", 0.32, 0.6627, 0.2605], ["O", 0.947, 0.4636, 0.1197], ["O", 0.886, 0.8519, 0.9716], ["O", 0.7911, 0.3028, 0.0116], ["Al", 0.2408, 0.4724, 0.5459], ["O", 0.9488, 0.4264, 0.6125], ["O", 0.5749, 0.6101, 0.2647], ["O", 0.3614, 0.2708, 0.0176], ["O", 0.0644, 0.0628, 0.4284], ["Al", 0.8424, 0.4888, 0.5131], ["Er", 0.9834, 0.2175, 0.934], ["Er", 0.6902, 0.7973, 0.244], ["O", 0.5246, 0.1843, 0.1898], ["Er", 0.2599, 0.5934, 0.8607], ["O", 0.389, 0.3819, 0.2662], ["O", 0.0879, 0.6862, 0.2435], ["O", 0.065, 0.833, 0.4628], ["O", 0.039, 0.665, 0.0057], ["Er", 0.7178, 0.1787, 0.1562], ["O", 0.7744, 0.9818, 0.7248], ["Al", 0.2181, 0.3142, 0.0015], ["Er", 0.5533, 0.3792, 0.6379], ["O", 0.6991, 0.0219, 0.5114], ["O", 0.0513, 0.8845, 0.128], ["O", 0.8985, 0.1415, 0.5826], ["O", 0.516, 0.9872, 0.6779], ["Er", 0.0816, 0.1248, 0.234], ["Al", 0.0377, 0.5092, 0.9988], ["O", 0.1754, 0.5823, 0.4638], ["Er", 0.4529, 0.0128, 0.2498], ["Al", 0.4448, 0.3066, 0.1387], ["Al", 0.2498, 0.3386, 0.3104], ["O", 0.0669, 0.927, 0.6937], ["O", 0.7084, 0.1757, 0.3627], ["O", 0.3839, 0.2468, 0.7015], ["Al", 0.9883, 0.4178, 0.267], ["Er", 0.0285, 0.2551, 0.5135], ["O", 0.1703, 0.2581, 0.8654], ["Er", 0.3379, 0.1754, 0.4968], ["O", 0.8328, 0.2144, 0.8074], ["O", 0.6665, 0.9901, 0.2341], ["O", 0.902, 0.0906, 0.1201], ["Al", 0.495, 0.8018, 0.0245], ["Al", 0.0309, 0.4851, 0.7338], ["O", 0.424, 0.553, 0.7904], ["O", 0.2669, 0.9772, 0.5408], ["Al", 0.2337, 0.2801, 0.7309], ["O", 0.4818, 0.6447, 0.0195], ["O", 0.1082, 0.2503, 0.0899], ["O", 0.249, 0.7833, 0.9085], ["Al", 0.6553, 0.9454, 0.6343], ["Al", 0.7859, 0.1403, 0.6848], ["Er", 0.4422, 0.8699, 0.5274], ["Al", 0.7082, 0.2645, 0.8857], ["Al", 0.1917, 0.0154, 0.6783], ["Al", 0.3583, 0.8514, 0.8122], ["O", 0.5951, 0.5798, 0.6561], ["O", 0.0334, 0.0303, 0.9209], ["O", 0.6459, 0.1956, 0.642], ["Er", 0.0534, 0.8111, 0.8513], ["Al", 0.1654, 0.9412, 0.4251], ["O", 0.1485, 0.4486, 0.2611], ["O", 0.8341, 0.8936, 0.3817], ["Er", 0.4673, 0.1089, 0.8165], ["O", 0.2204, 0.3384, 0.4673], ["O", 0.4961, 0.868, 0.8844], ["O", 0.0857, 0.6291, 0.7677], ["O", 0.1706, 0.1685, 0.6387], ["Al", 0.5711, 0.5599, 0.1162], ["Er", 0.2343, 0.8097, 0.1532], ["O", 0.7606, 0.3666, 0.2302], ["O", 0.7246, 0.7175, 0.7908], ["O", 0.178, 0.424, 0.688], ["Er", 0.9369, 0.9573, 0.548], ["O", 0.3007, 0.9945, 0.7866], ["O", 0.4002, 0.887, 0.1078], ["Er", 0.7154, 0.8776, 0.8944], ["Er", 0.602, 0.3872, 0.3357], ["O", 0.9259, 0.5049, 0.3801], ["O", 0.9848, 0.4326, 0.8737], ["O", 0.8271, 0.6435, 0.549], ["O", 0.7026, 0.4255, 0.4982], ["O", 0.3738, 0.7583, 0.6892]]}, "structure_after_r2scan": {"lattice_angstrom": [[10.953, 0.417, 0.154], [0.417, 11.152, 0.055], [0.154, 0.055, 11.659]], "sites_fractional": [["O", 0.5381, 0.272, 0.4979], ["O", 0.4952, 0.442, 0.052], ["O", 0.633, 0.3833, 0.8367], ["Er", 0.9244, 0.7131, 0.3846], ["O", 0.8574, 0.721, 0.207], ["Al", 0.9679, 0.9619, 0.0351], ["O", 0.4945, 0.8253, 0.3125], ["O", 0.4615, 0.6739, 0.4858], ["O", 0.6951, 0.5555, 0.0441], ["Er", 0.5958, 0.5679, 0.8718], ["O", 0.6352, 0.8462, 0.0527], ["Al", 0.9937, 0.7229, 0.1301], ["O", 0.2256, 0.9401, 0.2893], ["O", 0.5047, 0.0334, 0.4185], ["Al", 0.783, 0.4298, 0.0956], ["O", 0.6326, 0.8296, 0.5983], ["Al", 0.4418, 0.6203, 0.6363], ["Al", 0.4578, 0.677, 0.3383], ["Al", 0.6756, 0.0216, 0.3824], ["Al", 0.1916, 0.5828, 0.3213], ["Al", 0.7012, 0.6921, 0.6493], ["O", 0.624, 0.1173, 0.901], ["O", 0.1942, 0.4493, 0.9912], ["Al", 0.7108, 0.2208, 0.5141], ["O", 0.2797, 0.1723, 0.2825], ["O", 0.3944, 0.4823, 0.5829], ["O", 0.0078, 0.2725, 0.3225], ["O", 0.3201, 0.6556, 0.2738], ["O", 0.9435, 0.4508, 0.1223], ["O", 0.8856, 0.8614, 0.9581], ["O", 0.7825, 0.2913, 0.0202], ["Al", 0.2462, 0.4605, 0.55], ["O", 0.9568, 0.4256, 0.6119], ["O", 0.5694, 0.5836, 0.2642], ["O", 0.3756, 0.2359, 0.0103], ["O", 0.056, 0.0662, 0.4296], ["Al", 0.8485, 0.4867, 0.5125], ["Er", 0.9915, 0.2036, 0.9486], ["Er", 0.6823, 0.8107, 0.2264], ["O", 0.5416, 0.1927, 0.1715], ["Er", 0.2411, 0.5882, 0.8659], ["O", 0.4106, 0.3744, 0.2635], ["O", 0.0852, 0.6776, 0.2499], ["O", 0.0469, 0.8333, 0.4509], ["O", 0.0457, 0.6487, 0.0056], ["Er", 0.737, 0.1732, 0.1776], ["O", 0.7769, 0.9818, 0.724], ["Al", 0.2261, 0.2925, 0.9983], ["Er", 0.5449, 0.3752, 0.6708], ["O", 0.7124, 0.0486, 0.5257], ["O", 0.0615, 0.864, 0.1171], ["O", 0.8877, 0.1653, 0.5776], ["O", 0.4926, 0.03, 0.6611], ["Er", 0.0945, 0.1179, 0.2356], ["Al", 0.0337, 0.4942, 0.9988], ["O", 0.1749, 0.5707, 0.4677], ["Er", 0.44, 0.0386, 0.238], ["Al", 0.4531, 0.3133, 0.1177], ["Al", 0.2729, 0.3244, 0.3173], ["O", 0.0476, 0.9387, 0.675], ["O", 0.7243, 0.1773, 0.3628], ["O", 0.3887, 0.251, 0.7184], ["Al", 0.9985, 0.4185, 0.2669], ["Er", 0.0405, 0.2517, 0.5061], ["O", 0.1776, 0.2366, 0.8681], ["Er", 0.3971, 0.1574, 0.5366], ["O", 0.8488, 0.2001, 0.8293], ["O", 0.6558, 0.9994, 0.2336], ["O", 0.9225, 0.0872, 0.1188], ["Al", 0.484, 0.8355, 0.0198], ["Al", 0.0248, 0.4869, 0.7346], ["O", 0.4167, 0.5607, 0.792], ["O", 0.2666, 0.9656, 0.5316], ["Al", 0.2279, 0.2729, 0.7334], ["O", 0.461, 0.6829, 0.0384], ["O", 0.1173, 0.2356, 0.0905], ["O", 0.2385, 0.7796, 0.8843], ["Al", 0.6437, 0.9782, 0.6396], ["Al", 0.8084, 0.1377, 0.7074], ["Er", 0.4532, 0.8644, 0.5165], ["Al", 0.705, 0.2519, 0.8942], ["Al", 0.1823, 0.0131, 0.6631], ["Al", 0.3506, 0.8506, 0.8006], ["O", 0.602, 0.5743, 0.6637], ["O", 0.0455, 0.0177, 0.9175], ["O", 0.674, 0.218, 0.6688], ["Er", 0.0466, 0.8267, 0.8326], ["Al", 0.1586, 0.9349, 0.4257], ["O", 0.1618, 0.4385, 0.2672], ["O", 0.7895, 0.8818, 0.3886], ["Er", 0.4376, 0.1054, 0.8493], ["O", 0.2483, 0.3213, 0.4709], ["O", 0.4821, 0.8899, 0.8763], ["O", 0.0739, 0.6323, 0.7645], ["O", 0.1721, 0.1708, 0.6354], ["Al", 0.5461, 0.5664, 0.1147], ["Er", 0.2471, 0.8057, 0.1648], ["O", 0.7289, 0.37, 0.223], ["O", 0.7148, 0.7161, 0.7997], ["O", 0.1799, 0.4212, 0.6913], ["Er", 0.9141, 0.9684, 0.527], ["O", 0.2825, 0.9949, 0.7759], ["O", 0.3783, 0.9264, 0.0982], ["Er", 0.7115, 0.8885, 0.8876], ["Er", 0.5921, 0.3882, 0.3497], ["O", 0.9241, 0.508, 0.3762], ["O", 0.9817, 0.43, 0.8733], ["O", 0.8162, 0.6412, 0.5469], ["O", 0.7321, 0.3867, 0.4966], ["O", 0.3855, 0.7698, 0.6756]]}, "run_times": ["r²SCAN and HSE06 on the channel's crystal in our DFT code (4 atoms): 11 s on 16 vCPUs (Intel Xeon).", "melt, quench and vibrations of the glass with PET-MAD, 6 runs (110 atoms): 2,093 to 2,158 s each on 4 vCPUs (AMD EPYC).", "r²SCAN relaxation of the glass in our DFT code, 6 runs (110 atoms): 193 to 524 s each on 16 vCPUs (AMD EPYC, Intel Xeon).", "levels of the glass in our DFT code, once with HSE06 and twice with dielectric-dependent PBE0, 6 runs (110 atoms): 209 to 415 s each on 16 vCPUs (AMD EPYC, Intel Xeon).", "melt and quench of the insulator on the channel with PET-MAD, 10 runs (297 atoms): 701 to 1,843 s each on 16 vCPUs (AMD EPYC, Intel Xeon).", "r²SCAN relaxation of the stack in our DFT code, 10 runs (387 atoms): 411 to 1,306 s each on 16 vCPUs (Intel Xeon)."]}